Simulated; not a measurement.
{"formula": "MnBrCl", "space_group": "C2/m", "property": "effective masses", "method": {"name": "r²SCAN+U+rVV10 without spin–orbit coupling or phonons, as the bare bands' conductivity masses, averaged over each edge's carriers at 300 K", "program": "The DFT code and BoltzTraP2 26.3.1", "known_error": "We have no test on magnets, whose masses depend strongly on the functional and the U."}, "notes": ["The layers lie in the bc plane.", "A carrier's mass is the harmonic mean over directions.", "The distance to the next band is the least at one k-point, among the states within 0.1 eV of the edge.", "The moments are held in their order, which a real crystal may have lost at 300 K. Another order, even of nearly the same energy, can halve or double a heavy mass.", "Values are capped at 50 mₑ. A heavier mass is only rough, and the interpolation's noise can make it far too light.", "These masses can depend strongly on the U, and with the same U two codes differed by a quarter in one of our tests. Real carriers in such a crystal may hop as small polarons, which are left out.", "The remaining notes are on the crystal's structure and ground state.", "In our tests on five chlorides and bromides, the gap in r²SCAN with a U was up to 1.5 eV too narrow.", "r²SCAN+U+rVV10 can choose the wrong magnetic order, or give one to a crystal that really has none."], "values": {"electron_mass_mₑ": 2.1, "electron_masses_by_direction_mₑ": {"along b": 0.71, "at 11° from [10−1]": "over 50", "at 30° from the normal to the ab plane": "over 50"}, "electron_mass_within_layers_mₑ": 1.4, "electron_density_of_states_mass_mₑ": 5.8, "effective_density_of_conduction_states_at_300_K_per_cm3": 3.5e+20, "distance_to_the_next_conduction_band_of_its_spin_eV": 0.19, "hole_mass_mₑ": 1.8, "hole_masses_by_direction_mₑ": {"along b": 0.63, "at 8° from the normal to the ab plane": 23, "at 8° from a": 32}, "hole_mass_within_layers_mₑ": 1.2, "hole_density_of_states_mass_mₑ": 4.3, "effective_density_of_valence_states_at_300_K_per_cm3": 2.2e+20, "distance_to_the_next_valence_band_of_its_spin_eV": 0.0}, "structure": {"cell": {"a": 13.605, "b": 3.78, "c": 6.514, "beta": 116.74}, "sites": [["Mn", "4i", 0.2497, 0, 0.2465], ["Br", "4i", 0.378, 0, 0.7022], ["Cl", "4i", 0.1383, 0, 0.8093]], "relaxed_in": "r²SCAN+U+rVV10 (U = 1.7 eV on Mn)", "starting_structure": "a calculated one from the Alexandria database"}, "ground_state": {"method": "r²SCAN+U+rVV10", "program": "dft", "energy_above_hull_meV_per_atom": 2, "magnetic_order": "antiferromagnetic"}, "notes_on_the_results": {"notes": ["Electrons: 0.71 mₑ along b, 110 at 11° from [10−1] and 430 at 30° from the normal to the ab plane, with a harmonic mean of 2.11. Within the layers the mass runs from 0.71 mₑ along b to 140 along c, with a harmonic mean of 1.41, or 1.40 with the heavier counted as 50. Their density-of-states mass, with all bands and valleys, is 5.76 mₑ. At the edge's own wavevector, the next band of its spin lies 0.26 eV higher. Among the states within 0.1 eV of the edge, that vertical distance falls to about 0.19 eV.", "The magnetic cell is twice as large as the crystal's primitive cell. That folds the bands, so the next band can be the same one, brought from another wavevector."]}, "run_times": {"this_property": ["r²SCAN+U+rVV10 single point with band energies, 6 runs (12 atoms, 180 k-points, spin-polarised): from 12 s (bands at 64 k-points) to 32 s (bands at 320 k-points) on 16 vCPUs (AMD EPYC), summing to 2.3 min.", "BoltzTraP2, band interpolation and Boltzmann transport (12 atoms, 14 bands, 601 irreducible k-points): 34 s on 4 vCPUs (Intel Xeon).", "Together these used 39 vCPU-minutes."]}}